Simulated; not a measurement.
{"material": "amorphous Zr₀.₈Al₀.₂O₁.₃₈N₀.₃₅ on Ge", "family": "amorphous insulators on silicon, germanium and other cubic channels", "design": {"channel": "Ge", "host": "Zr", "guest": "Al", "share": 0.2, "nitrogen": 0.2}, "what": "one periodic stack of amorphous Zr₀.₈Al₀.₂O₁.₃₈N₀.₃₅ and Ge(001), with two interfaces", "formula": "Al10Zr40Ge88N20O81", "method": "A stack is periodic, with two abrupt interfaces on Ge(001), and has no native oxide, interlayer, hydrogen or fixed charge. The insulator has just enough extra anions to take the electrons of the faces' cut bonds. The insulator was melted and quenched between the faces by the learned potential PET-MAD, with every mass set to 25 u, under restraints that keep the channel whole, its back bonds free of anions, the anions apart and the film unpolarised. Then r²SCAN relaxed it for up to about eight steps at one k-point, with the channel's inner planes held, and lined up the two sides by the potentials at their atoms. The insulator's edges are medians over 6 cells of the glass alone, which PET-MAD quenched and r²SCAN relaxed. They are from PBE0 with 1/ε∞ of exact exchange, in one snapshot of PET-MAD's zero-point and 300 K vibrations. The channel's edges are HSE06's at r²SCAN's lattice, with the valence edge raised as spin–orbit coupling raises r²SCAN's. The code is our DFT code, but for the channel's lattice and spin–orbit shift and the glass's ε∞, which are VASP's.", "check_against_measurements": {"summary": "This method failed its check, against internal photoemission from one group on 12 channels and photoemission from seven groups on silicon. Between channels, a change in the insulator's conduction edge over the channel's valence edge was 0.68 eV off (root mean square), where 0.5 was allowed and predicting no change gives 0.70. A change of insulator was 0.69 eV off for electrons, against 0.64, and 0.87 for holes, against 0.92. Without silica, both were about twice as far off as predicting no change. Against internal photoemission, the conduction edges of insulators other than silica lay 0.5 eV too low on silicon, on average, and 0.5 eV too high on germanium. Barriers for holes were 0.7 eV too high on average, and Al₂O₃'s and HfO₂'s on silicon 0.9 to 2.3 eV too high. Nine of the alloy channels weren't compared, SiGe among them. The channel's gap, which the barrier for electrons subtracts, is unchecked, as are the density, the permittivity and the bonds.", "properties": {}}, "caveats": ["The potential feels no long-range field, and it sets where the ions near the interface end up, and so the interface's dipole. Melting eight pairs again in r²SCAN moved their mean barriers by up to 0.7 eV, and the standard errors leave that out.", "A stack has a gap if r²SCAN gives it over 0.3 eV at its one k-point. The others are averaged in, and the mean is unsound if they are the majority.", "By our own rule, a cell is partly crystallised if its cations' strongest Bragg peak is over half a perfect crystal's. Glassy ones have 0.15 to 0.4 of it, and some lie between.", "The hybrid's gaps of these glasses can miss those of real films by about 2 eV either way. Silica's is 9.9 eV against a measured 8.9 (Afanas'ev and Stesmans, 2000)."], "this_stack": {"electron_barrier_ev": 2.452, "hole_barrier_ev": 1.346, "r2scan_gap_at_one_k_point_ev": 0.038}, "mean_of_all_stacks": {"electron_barrier_ev": 1.88, "hole_barrier_ev": 1.919, "percent_with_a_gap": 80.0}, "partly_crystallised": false, "strongest_bragg_peak_of_the_cations": 0.197, "mean_atom_of_the_channel_faces": {"bonds_to_insulator_anions": 1.812, "bonds_to_insulator_cations": 0.0, "bonds_along_the_face": 0.125, "share_with_under_four_bonds": 0.062}, "largest_force_left_ev_angstrom": 0.302, "quench_ps": 13.8, "structure_from_learned_potential": {"lattice_angstrom": [[11.361, 0.0, 0.0], [0.0, 11.361, 0.0], [0.0, 0.0, 32.947]], "sites_fractional": [["Ge", 0.0157, 0.0134, 0.4418], ["Ge", 0.2418, 0.2263, 0.4333], ["Ge", 0.0091, 0.5022, 0.4199], ["Ge", 0.2117, 0.7134, 0.4398], ["Ge", 0.5191, 0.9736, 0.4335], ["Ge", 0.7999, 0.3009, 0.4268], ["Ge", 0.5481, 0.5502, 0.4219], ["Ge", 0.7085, 0.7078, 0.4217], ["Ge", 0.138, 0.3654, 0.3856], ["Ge", 0.3889, 0.1168, 0.3927], ["Ge", 0.1236, 0.8724, 0.3947], ["Ge", 0.3706, 0.6328, 0.3907], ["Ge", 0.6353, 0.3835, 0.3857], ["Ge", 0.8918, 0.13, 0.3911], ["Ge", 0.6347, 0.8725, 0.3823], ["Ge", 0.8764, 0.6303, 0.3836], ["Ge", 0.0045, 0.2504, 0.344], ["Ge", 0.2537, 0.9972, 0.3489], ["Ge", 0.0043, 0.7588, 0.3455], ["Ge", 0.2567, 0.502, 0.3455], ["Ge", 0.5027, 0.2498, 0.3472], ["Ge", 0.7598, 0.0087, 0.346], ["Ge", 0.4951, 0.7531, 0.3441], ["Ge", 0.755, 0.5036, 0.3416], ["Ge", 0.125, 0.125, 0.3017], ["Ge", 0.375, 0.375, 0.3017], ["Ge", 0.125, 0.625, 0.3017], ["Ge", 0.375, 0.875, 0.3017], ["Ge", 0.625, 0.125, 0.3017], ["Ge", 0.875, 0.375, 0.3017], ["Ge", 0.625, 0.625, 0.3017], ["Ge", 0.875, 0.875, 0.3017], ["Ge", 0.0, 0.0, 0.2586], ["Ge", 0.25, 0.25, 0.2586], ["Ge", 0.0, 0.5, 0.2586], ["Ge", 0.25, 0.75, 0.2586], ["Ge", 0.5, 0.0, 0.2586], ["Ge", 0.75, 0.25, 0.2586], ["Ge", 0.5, 0.5, 0.2586], ["Ge", 0.75, 0.75, 0.2586], ["Ge", 0.125, 0.375, 0.2155], ["Ge", 0.375, 0.125, 0.2155], ["Ge", 0.125, 0.875, 0.2155], ["Ge", 0.375, 0.625, 0.2155], ["Ge", 0.625, 0.375, 0.2155], ["Ge", 0.875, 0.125, 0.2155], ["Ge", 0.625, 0.875, 0.2155], ["Ge", 0.875, 0.625, 0.2155], ["Ge", 0.0, 0.25, 0.1724], ["Ge", 0.25, 0.0, 0.1724], ["Ge", 0.0, 0.75, 0.1724], ["Ge", 0.25, 0.5, 0.1724], ["Ge", 0.5, 0.25, 0.1724], ["Ge", 0.75, 0.0, 0.1724], ["Ge", 0.5, 0.75, 0.1724], ["Ge", 0.75, 0.5, 0.1724], ["Ge", 0.125, 0.125, 0.1293], ["Ge", 0.375, 0.375, 0.1293], ["Ge", 0.125, 0.625, 0.1293], ["Ge", 0.375, 0.875, 0.1293], ["Ge", 0.625, 0.125, 0.1293], ["Ge", 0.875, 0.375, 0.1293], ["Ge", 0.625, 0.625, 0.1293], ["Ge", 0.875, 0.875, 0.1293], ["Ge", 0.9935, 0.0076, 0.0857], ["Ge", 0.2494, 0.2572, 0.0852], ["Ge", 0.9957, 0.5079, 0.0848], ["Ge", 0.2511, 0.7471, 0.0862], ["Ge", 0.5012, 0.0047, 0.0866], ["Ge", 0.7488, 0.2565, 0.085], ["Ge", 0.508, 0.4931, 0.0828], ["Ge", 0.7571, 0.7476, 0.0843], ["Ge", 0.1294, 0.3919, 0.0426], ["Ge", 0.3842, 0.1398, 0.0442], ["Ge", 0.119, 0.8774, 0.0474], ["Ge", 0.3791, 0.6223, 0.0417], ["Ge", 0.6565, 0.3928, 0.0358], ["Ge", 0.8774, 0.1404, 0.0405], ["Ge", 0.6439, 0.8923, 0.0456], ["Ge", 0.8717, 0.6228, 0.0358], ["Ge", 0.9989, 0.2783, 0.9978], ["Ge", 0.262, 0.992, 0.0102], ["Ge", 0.0174, 0.7521, 0.9974], ["Ge", 0.2189, 0.5468, 0.995], ["Ge", 0.5333, 0.2439, 0.0002], ["Ge", 0.7388, 0.0356, 0.9955], ["Ge", 0.5012, 0.7752, 0.0094], ["Ge", 0.8034, 0.4923, 0.974], ["N", 0.0044, 0.5419, 0.8884], ["O", 0.6252, 0.9188, 0.6091], ["Zr", 0.2398, 0.7362, 0.7103], ["Zr", 0.4082, 0.4372, 0.6707], ["Zr", 0.7598, 0.7842, 0.7459], ["O", 0.7721, 0.833, 0.5582], ["O", 0.7428, 0.8384, 0.8901], ["Al", 0.3572, 0.2109, 0.6238], ["O", 0.7359, 0.2526, 0.4719], ["Zr", 0.5103, 0.9322, 0.7414], ["Zr", 0.2023, 0.1258, 0.9168], ["O", 0.5198, 0.7715, 0.5301], ["O", 0.7724, 0.078, 0.5384], ["O", 0.2968, 0.2494, 0.5716], ["Zr", 0.3479, 0.7648, 0.8449], ["O", 0.8151, 0.9938, 0.9522], ["O", 0.2187, 0.1171, 0.852], ["O", 0.8039, 0.7753, 0.8094], ["O", 0.1918, 0.799, 0.8087], ["Zr", 0.2499, 0.9515, 0.7781], ["O", 0.0176, 0.723, 0.7003], ["Al", 0.2047, 0.44, 0.7555], ["Zr", 0.2669, 0.424, 0.5923], ["Zr", 0.2974, 0.7146, 0.6163], ["N", 0.9327, 0.3938, 0.9653], ["O", 0.7366, 0.2072, 0.777], ["Al", 0.1508, 0.6308, 0.8057], ["O", 0.1506, 0.8794, 0.7329], ["Zr", 0.1415, 0.9522, 0.6101], ["N", 0.9555, 0.0206, 0.6021], ["N", 0.2529, 0.3355, 0.6528], ["N", 0.6072, 0.0769, 0.8493], ["N", 0.3913, 0.9357, 0.8181], ["O", 0.6823, 0.6271, 0.6354], ["O", 0.3577, 0.4283, 0.7413], ["O", 0.6586, 0.5969, 0.5472], ["O", 0.3634, 0.5489, 0.6204], ["O", 0.9612, 0.1548, 0.718], ["O", 0.443, 0.3681, 0.8622], ["N", 0.2349, 0.9964, 0.9574], ["O", 0.3281, 0.4921, 0.5401], ["Zr", 0.7543, 0.3956, 0.7804], ["O", 0.4941, 0.1233, 0.6357], ["Al", 0.5858, 0.1965, 0.6724], ["O", 0.0536, 0.9734, 0.6688], ["O", 0.1417, 0.4631, 0.8054], ["N", 0.8884, 0.4791, 0.8073], ["Zr", 0.4437, 0.9467, 0.6282], ["O", 0.141, 0.0071, 0.5494], ["O", 0.0017, 0.2396, 0.6415], ["Zr", 0.7899, 0.0727, 0.7338], ["O", 0.391, 0.0573, 0.906], ["O", 0.6205, 0.1277, 0.9781], ["Zr", 0.4767, 0.6036, 0.7546], ["N", 0.989, 0.7815, 0.8671], ["O", 0.5773, 0.5243, 0.6972], ["Zr", 0.5779, 0.7169, 0.677], ["Zr", 0.91, 0.9218, 0.9061], ["Zr", 0.0165, 0.6582, 0.6381], ["O", 0.1049, 0.5973, 0.4484], ["O", 0.9862, 0.8086, 0.9473], ["N", 0.9316, 0.9697, 0.4857], ["O", 0.1067, 0.4916, 0.6064], ["O", 0.215, 0.6071, 0.755], ["Zr", 0.0744, 0.3953, 0.9189], ["O", 0.1282, 0.7729, 0.5996], ["O", 0.3673, 0.057, 0.7425], ["O", 0.9058, 0.4054, 0.4452], ["Al", 0.015, 0.3898, 0.8246], ["O", 0.9975, 0.2536, 0.7958], ["N", 0.3049, 0.2851, 0.4783], ["Al", 0.9632, 0.1041, 0.6616], ["O", 0.3384, 0.8653, 0.5785], ["O", 0.2858, 0.0634, 0.6225], ["Zr", 0.3683, 0.8641, 0.5154], ["Zr", 0.2328, 0.1569, 0.5247], ["N", 0.8955, 0.9154, 0.7454], ["Zr", 0.4232, 0.0863, 0.847], ["Al", 0.0517, 0.2536, 0.7453], ["Zr", 0.9686, 0.0758, 0.5435], ["O", 0.6871, 0.31, 0.6598], ["O", 0.6217, 0.0129, 0.4752], ["N", 0.5779, 0.7469, 0.7434], ["Al", 0.0129, 0.8819, 0.7097], ["O", 0.2092, 0.2502, 0.7568], ["O", 0.706, 0.5955, 0.8655], ["Zr", 0.3864, 0.897, 0.9341], ["O", 0.82, 0.3985, 0.7246], ["Zr", 0.6374, 0.7252, 0.5841], ["Zr", 0.9556, 0.5544, 0.7299], ["Zr", 0.4257, 0.4009, 0.5045], ["Zr", 0.8019, 0.9222, 0.6253], ["O", 0.1877, 0.6373, 0.6615], ["Zr", 0.609, 0.7137, 0.9064], ["O", 0.4747, 0.2771, 0.699], ["O", 0.4843, 0.7494, 0.6219], ["N", 0.1263, 0.659, 0.9739], ["O", 0.1425, 0.1103, 0.4551], ["O", 0.0938, 0.23, 0.9575], ["Zr", 0.741, 0.4684, 0.674], ["O", 0.382, 0.8832, 0.9999], ["N", 0.5198, 0.5362, 0.4752], ["O", 0.4792, 0.2111, 0.7986], ["N", 0.5336, 0.7759, 0.9565], ["O", 0.7265, 0.8266, 0.6851], ["O", 0.0034, 0.673, 0.7902], ["O", 0.4413, 0.627, 0.8168], ["N", 0.7121, 0.7469, 0.4744], ["Zr", 0.9815, 0.8579, 0.8074], ["O", 0.8166, 0.0526, 0.6701], ["O", 0.0399, 0.0541, 0.8996], ["N", 0.9284, 0.519, 0.6652], ["Al", 0.631, 0.204, 0.818], ["O", 0.62, 0.0902, 0.7114], ["O", 0.2737, 0.8009, 0.9022], ["Zr", 0.1055, 0.6896, 0.9044], ["N", 0.0726, 0.4066, 0.7237], ["O", 0.2156, 0.634, 0.8557], ["O", 0.4648, 0.3152, 0.9586], ["N", 0.882, 0.9972, 0.8421], ["O", 0.366, 0.0375, 0.5142], ["O", 0.0841, 0.0084, 0.7969], ["O", 0.399, 0.6417, 0.6974], ["O", 0.6026, 0.4963, 0.7817], ["O", 0.0613, 0.2136, 0.5297], ["Zr", 0.7128, 0.9369, 0.8375], ["O", 0.668, 0.3456, 0.836], ["Zr", 0.6459, 0.1631, 0.5101], ["Zr", 0.8787, 0.6253, 0.8468], ["O", 0.6741, 0.952, 0.7722], ["Zr", 0.3858, 0.408, 0.9167], ["O", 0.4977, 0.5607, 0.9016], ["O", 0.243, 0.7626, 0.4886], ["O", 0.7919, 0.6178, 0.7293], ["O", 0.537, 0.2838, 0.528], ["O", 0.4983, 0.8932, 0.6833], ["Zr", 0.0354, 0.1233, 0.841], ["Al", 0.5986, 0.6556, 0.503], ["O", 0.4985, 0.8169, 0.8778], ["O", 0.0248, 0.299, 0.8694], ["O", 0.429, 0.8674, 0.4542], ["O", 0.2434, 0.3025, 0.9062], ["Zr", 0.0718, 0.3842, 0.6584], ["O", 0.4495, 0.3466, 0.6208], ["O", 0.8916, 0.7751, 0.6271], ["Zr", 0.7678, 0.9001, 0.5037], ["Zr", 0.3833, 0.2362, 0.7486], ["Zr", 0.5578, 0.4908, 0.8453], ["O", 0.2381, 0.4928, 0.943], ["O", 0.36, 0.8213, 0.7486], ["O", 0.2866, 0.8469, 0.6566]]}, "structure_after_r2scan": {"lattice_angstrom": [[11.361, 0.0, 0.0], [0.0, 11.361, 0.0], [0.0, 0.0, 32.947]], "sites_fractional": [["Ge", 0.0035, 0.0081, 0.4433], ["Ge", 0.2311, 0.2194, 0.4351], ["Ge", 0.001, 0.4953, 0.4208], ["Ge", 0.2027, 0.7053, 0.44], ["Ge", 0.5066, 0.9632, 0.4346], ["Ge", 0.7931, 0.2982, 0.4287], ["Ge", 0.5388, 0.5433, 0.4226], ["Ge", 0.6992, 0.6998, 0.4229], ["Ge", 0.132, 0.3601, 0.3862], ["Ge", 0.3805, 0.1115, 0.3938], ["Ge", 0.1163, 0.8691, 0.3953], ["Ge", 0.3638, 0.6272, 0.39], ["Ge", 0.629, 0.3782, 0.3861], ["Ge", 0.884, 0.1271, 0.3917], ["Ge", 0.6286, 0.8684, 0.3835], ["Ge", 0.8696, 0.6261, 0.3844], ["Ge", 0.9996, 0.2458, 0.3443], ["Ge", 0.2489, 0.9928, 0.3491], ["Ge", 0.9999, 0.7537, 0.346], ["Ge", 0.251, 0.4972, 0.3456], ["Ge", 0.498, 0.2443, 0.3478], ["Ge", 0.7545, 0.0041, 0.3464], ["Ge", 0.4909, 0.7489, 0.3447], ["Ge", 0.7501, 0.4985, 0.3423], ["Ge", 0.125, 0.125, 0.3017], ["Ge", 0.375, 0.375, 0.3017], ["Ge", 0.125, 0.625, 0.3017], ["Ge", 0.375, 0.875, 0.3017], ["Ge", 0.625, 0.125, 0.3017], ["Ge", 0.875, 0.375, 0.3017], ["Ge", 0.625, 0.625, 0.3017], ["Ge", 0.875, 0.875, 0.3017], ["Ge", 0.0, 0.0, 0.2586], ["Ge", 0.25, 0.25, 0.2586], ["Ge", 0.0, 0.5, 0.2586], ["Ge", 0.25, 0.75, 0.2586], ["Ge", 0.5, 0.0, 0.2586], ["Ge", 0.75, 0.25, 0.2586], ["Ge", 0.5, 0.5, 0.2586], ["Ge", 0.75, 0.75, 0.2586], ["Ge", 0.125, 0.375, 0.2155], ["Ge", 0.375, 0.125, 0.2155], ["Ge", 0.125, 0.875, 0.2155], ["Ge", 0.375, 0.625, 0.2155], ["Ge", 0.625, 0.375, 0.2155], ["Ge", 0.875, 0.125, 0.2155], ["Ge", 0.625, 0.875, 0.2155], ["Ge", 0.875, 0.625, 0.2155], ["Ge", 0.0, 0.25, 0.1724], ["Ge", 0.25, 0.0, 0.1724], ["Ge", 0.0, 0.75, 0.1724], ["Ge", 0.25, 0.5, 0.1724], ["Ge", 0.5, 0.25, 0.1724], ["Ge", 0.75, 0.0, 0.1724], ["Ge", 0.5, 0.75, 0.1724], ["Ge", 0.75, 0.5, 0.1724], ["Ge", 0.125, 0.125, 0.1293], ["Ge", 0.375, 0.375, 0.1293], ["Ge", 0.125, 0.625, 0.1293], ["Ge", 0.375, 0.875, 0.1293], ["Ge", 0.625, 0.125, 0.1293], ["Ge", 0.875, 0.375, 0.1293], ["Ge", 0.625, 0.625, 0.1293], ["Ge", 0.875, 0.875, 0.1293], ["Ge", 0.9935, 0.0048, 0.0869], ["Ge", 0.2488, 0.256, 0.0861], ["Ge", 0.996, 0.5037, 0.0848], ["Ge", 0.2504, 0.7452, 0.0865], ["Ge", 0.4997, 0.0036, 0.0872], ["Ge", 0.7506, 0.252, 0.086], ["Ge", 0.5051, 0.4946, 0.0834], ["Ge", 0.7521, 0.7503, 0.0854], ["Ge", 0.1252, 0.3839, 0.0421], ["Ge", 0.3787, 0.1351, 0.0448], ["Ge", 0.1182, 0.876, 0.0483], ["Ge", 0.3729, 0.6175, 0.0413], ["Ge", 0.6462, 0.3821, 0.0383], ["Ge", 0.8718, 0.129, 0.0413], ["Ge", 0.6343, 0.8861, 0.0453], ["Ge", 0.8777, 0.6351, 0.0386], ["Ge", 0.9897, 0.2667, 0.0], ["Ge", 0.2588, 0.9878, 0.0106], ["Ge", 0.0184, 0.7531, 0.9977], ["Ge", 0.21, 0.5392, 0.9959], ["Ge", 0.5255, 0.237, 0.0019], ["Ge", 0.7298, 0.0264, 0.9967], ["Ge", 0.4921, 0.7697, 0.0097], ["Ge", 0.8011, 0.4815, 0.988], ["N", 0.987, 0.5275, 0.8902], ["O", 0.6047, 0.8977, 0.6112], ["Zr", 0.2192, 0.7143, 0.7105], ["Zr", 0.3927, 0.4237, 0.6758], ["Zr", 0.7395, 0.7631, 0.7473], ["O", 0.754, 0.8215, 0.5591], ["O", 0.7218, 0.8296, 0.8902], ["Al", 0.3294, 0.1826, 0.6263], ["O", 0.7273, 0.2467, 0.4731], ["Zr", 0.4924, 0.9129, 0.7407], ["Zr", 0.1845, 0.1129, 0.9167], ["O", 0.5074, 0.7591, 0.5311], ["O", 0.7548, 0.0667, 0.5401], ["O", 0.2737, 0.2241, 0.5741], ["Zr", 0.3233, 0.7523, 0.8463], ["O", 0.8013, 0.9824, 0.9531], ["O", 0.2013, 0.1045, 0.8533], ["O", 0.7861, 0.758, 0.8108], ["O", 0.1697, 0.7819, 0.8099], ["Zr", 0.2313, 0.9312, 0.7769], ["O", 0.9917, 0.6991, 0.7004], ["Al", 0.1839, 0.4179, 0.7566], ["Zr", 0.2564, 0.4007, 0.5936], ["Zr", 0.277, 0.691, 0.6164], ["N", 0.9236, 0.3916, 0.9718], ["O", 0.7154, 0.1941, 0.7747], ["Al", 0.1324, 0.6107, 0.8067], ["O", 0.125, 0.8515, 0.7345], ["Zr", 0.1183, 0.9298, 0.6101], ["N", 0.9356, 0.0021, 0.6032], ["N", 0.2342, 0.3067, 0.6562], ["N", 0.5891, 0.0626, 0.8476], ["N", 0.3685, 0.9209, 0.8184], ["O", 0.6637, 0.6058, 0.6353], ["O", 0.3359, 0.4087, 0.7403], ["O", 0.643, 0.5816, 0.5473], ["O", 0.3432, 0.5264, 0.6252], ["O", 0.9428, 0.1331, 0.7185], ["O", 0.4278, 0.3516, 0.864], ["N", 0.2213, 0.9859, 0.9587], ["O", 0.3205, 0.4781, 0.5436], ["Zr", 0.7297, 0.3876, 0.7782], ["O", 0.4679, 0.1002, 0.6379], ["Al", 0.5643, 0.1727, 0.6727], ["O", 0.0324, 0.9495, 0.6693], ["O", 0.1204, 0.4442, 0.8063], ["N", 0.8658, 0.4588, 0.8079], ["Zr", 0.4227, 0.9223, 0.6287], ["O", 0.1194, 0.9923, 0.5504], ["O", 0.9828, 0.2192, 0.6425], ["Zr", 0.7708, 0.0537, 0.734], ["O", 0.3756, 0.0438, 0.906], ["O", 0.615, 0.1235, 0.9804], ["Zr", 0.448, 0.5943, 0.7581], ["N", 0.9684, 0.7663, 0.8684], ["O", 0.5597, 0.4994, 0.6949], ["Zr", 0.5585, 0.693, 0.6776], ["Zr", 0.8923, 0.9086, 0.9057], ["Zr", 0.9957, 0.6371, 0.6375], ["O", 0.0966, 0.5901, 0.449], ["O", 0.9732, 0.8001, 0.9485], ["N", 0.9157, 0.9628, 0.4862], ["O", 0.0948, 0.4683, 0.6069], ["O", 0.2026, 0.5872, 0.7572], ["Zr", 0.0603, 0.3816, 0.9189], ["O", 0.1082, 0.7504, 0.5998], ["O", 0.3466, 0.037, 0.7415], ["O", 0.8978, 0.4023, 0.4475], ["Al", 0.9928, 0.3698, 0.8244], ["O", 0.9789, 0.2344, 0.7961], ["N", 0.2892, 0.2752, 0.4812], ["Al", 0.944, 0.0828, 0.6621], ["O", 0.3187, 0.8438, 0.5789], ["O", 0.2607, 0.0369, 0.625], ["Zr", 0.3554, 0.8494, 0.5164], ["Zr", 0.2122, 0.1411, 0.5253], ["N", 0.8762, 0.8949, 0.7469], ["Zr", 0.4053, 0.0715, 0.8467], ["Al", 0.0317, 0.2337, 0.7454], ["Zr", 0.9496, 0.0641, 0.5451], ["O", 0.6655, 0.2822, 0.6567], ["O", 0.6076, 0.0045, 0.4766], ["N", 0.5572, 0.7277, 0.7444], ["Al", 0.9897, 0.8583, 0.7098], ["O", 0.1889, 0.2363, 0.7579], ["O", 0.6873, 0.5811, 0.8666], ["Zr", 0.3698, 0.8843, 0.9342], ["O", 0.797, 0.3781, 0.7221], ["Zr", 0.6202, 0.7074, 0.5851], ["Zr", 0.9334, 0.534, 0.7288], ["Zr", 0.4132, 0.3912, 0.5051], ["Zr", 0.7835, 0.9031, 0.6254], ["O", 0.1652, 0.6153, 0.6624], ["Zr", 0.5883, 0.7049, 0.905], ["O", 0.4619, 0.2609, 0.7004], ["O", 0.4644, 0.7252, 0.6221], ["N", 0.1201, 0.6527, 0.9751], ["O", 0.1297, 0.1049, 0.4567], ["O", 0.0719, 0.217, 0.9576], ["Zr", 0.7208, 0.4394, 0.6706], ["O", 0.3775, 0.8807, 0.0007], ["N", 0.5062, 0.527, 0.4756], ["O", 0.4576, 0.1962, 0.7979], ["N", 0.5208, 0.7636, 0.9568], ["O", 0.7072, 0.7992, 0.6864], ["O", 0.9851, 0.6534, 0.7922], ["O", 0.4211, 0.6165, 0.8199], ["N", 0.6983, 0.737, 0.4758], ["Zr", 0.9666, 0.8399, 0.8064], ["O", 0.797, 0.0309, 0.6711], ["O", 0.0232, 0.0388, 0.9002], ["N", 0.9074, 0.4964, 0.664], ["Al", 0.6115, 0.1897, 0.8157], ["O", 0.5984, 0.0667, 0.7118], ["O", 0.2518, 0.789, 0.9036], ["Zr", 0.0863, 0.6779, 0.9049], ["N", 0.0507, 0.3876, 0.724], ["O", 0.1959, 0.6175, 0.8569], ["O", 0.456, 0.31, 0.9612], ["N", 0.8667, 0.9831, 0.842], ["O", 0.3454, 0.0217, 0.5152], ["O", 0.0692, 0.9916, 0.7976], ["O", 0.3794, 0.6185, 0.6988], ["O", 0.5728, 0.4824, 0.7825], ["O", 0.0427, 0.2014, 0.5321], ["Zr", 0.6976, 0.9245, 0.8366], ["O", 0.6481, 0.3312, 0.834], ["Zr", 0.6351, 0.1556, 0.5104], ["Zr", 0.8608, 0.6085, 0.8468], ["O", 0.6558, 0.9323, 0.772], ["Zr", 0.3724, 0.3959, 0.9182], ["O", 0.4801, 0.5457, 0.903], ["O", 0.2311, 0.7491, 0.4895], ["O", 0.7706, 0.5917, 0.7367], ["O", 0.5217, 0.2723, 0.5286], ["O", 0.4779, 0.8689, 0.6836], ["Zr", 0.0175, 0.1064, 0.8409], ["Al", 0.5857, 0.6447, 0.5036], ["O", 0.4725, 0.8071, 0.8796], ["O", 0.0072, 0.2843, 0.8704], ["O", 0.4182, 0.8552, 0.4549], ["O", 0.227, 0.2902, 0.9081], ["Zr", 0.0537, 0.3637, 0.6583], ["O", 0.4149, 0.3234, 0.6233], ["O", 0.8716, 0.7548, 0.6272], ["Zr", 0.7526, 0.8889, 0.5048], ["Zr", 0.3626, 0.2158, 0.7477], ["Zr", 0.5403, 0.4751, 0.846], ["O", 0.2247, 0.4778, 0.9453], ["O", 0.3397, 0.7984, 0.7494], ["O", 0.2677, 0.8206, 0.6573]]}, "definitions": "The barrier for holes is the channel's valence edge less the insulator's, and that for electrons is the insulator's conduction edge less the channel's. By our own rule, the glass's valence edge passes over one filled level for every 20 anions, which in oxides usually puts it 0.2 to 0.7 eV under the highest, and with nitrogen can put it further. Its conduction edge passes over up to as many empty levels that are spread over fewer than ten atoms.", "run_times": ["r²SCAN and HSE06 on the channel's crystal in our DFT code (8 atoms): 44 s on 16 vCPUs (Intel Xeon).", "melt, quench and vibrations of the glass with PET-MAD, 6 runs (109 atoms): 1,829 to 2,073 s each on 4 vCPUs (AMD EPYC).", "r²SCAN relaxation of the glass in our DFT code, 6 runs (109 atoms): 206 to 485 s each on 16 vCPUs (AMD EPYC, Intel Xeon).", "levels of the glass in our DFT code, once with HSE06 and twice with dielectric-dependent PBE0, 6 runs (109 atoms): 236 to 750 s each on 16 vCPUs (AMD EPYC, Intel Xeon).", "melt and quench of the insulator on the channel with PET-MAD, 10 runs (239 atoms): 1,208 to 2,000 s each on 16 vCPUs (AMD EPYC).", "r²SCAN relaxation of the stack in our DFT code, 10 runs (239 atoms): 218 to 669 s each on 16 vCPUs (AMD EPYC, Intel Xeon)."]}